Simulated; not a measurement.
{"formula": "Sc3CoAs2", "space_group": "Pnma", "property": "orbital make-up of the electronic states", "method": {"name": "r²SCAN, with Löwdin's projections of the states", "program": "our DFT code", "known_error": "In our tests on 61 crystals, our DFT code and VASP agreed within 0.05 eV on a centre and 1 point on a share nine times in ten, but another choice of orbitals often changes a share by 10 to 60% of itself, and typically moves a centre by 0.1 eV, or by 0.3 for an early metal's d and 0.7 for a metal's p."}, "notes": ["Our DFT code projects the states on free atoms' orbitals, made orthogonal by Löwdin's method, and our own script averages over energy, so counts and shares are approximate.", "A shell's centre is the mean energy of the middle 80% of its filled states, over all its element's atoms, and its marks are the means around their 10% and 90% points. Its count includes its share of the bonds, so a formally empty shell has one too.", "Energies are from the Fermi level, and states are counted down to −12 eV, or −17 for Sc 3d, As 4s and As 4p. A shell may have gaps between its marks, so its centre is a mean and needn't be a level. Weight in a distant band can pull a mark far out, and the centre too.", "Densities of states are of both spins, and are converged to about 5%, except beside narrow peaks and in dips. Those at the Fermi level are averaged over about 0.1 eV, so beside a steep edge they take in its tail.", "The rest of the states lies in shells that aren't named, such as most elements' outer s, or in no orbital, as between the atoms. Most metals' empty p shells aren't projected on, so their neighbours' counts and shares take in part of that weight.", "The d shell of Sc is wide enough to take in part of the neighbours' states, so its weight in the filled states and at the Fermi level can be too high.", "The remaining notes are on the crystal's structure and ground state.", "r²SCAN puts the magnetic metals Cr, Fe and Co too low in energy beside many of their compounds, so one that has been made can seem unstable, most of all where that element is among its competing phases."], "structure": {"cell": {"a": 10.441, "b": 3.898, "c": 10.647}, "sites": [["Sc", "4c", 0.0576, 0.25, 0.126], ["Sc", "4c", 0.2213, 0.25, 0.8014], ["Sc", "4c", 0.3829, 0.25, 0.0547], ["Co", "4c", 0.1328, 0.25, 0.3576], ["As", "4c", 0.3106, 0.25, 0.4966], ["As", "4c", 0.4862, 0.25, 0.8099]], "relaxed_in": "r²SCAN", "starting_structure": "a calculated one from the Alexandria database"}, "values": {"filled_shells": {"Sc 3d": {"electrons_per_atom": 1.9, "centre_eV": -2.23, "lower_mark_eV": -6.5, "upper_mark_eV": -0.4}, "Co 3d": {"electrons_per_atom": 8.0, "centre_eV": -1.77, "lower_mark_eV": -3.7, "upper_mark_eV": -0.9}, "As 4s": {"electrons_per_atom": 1.6, "centre_eV": -11.87, "lower_mark_eV": -12.4, "upper_mark_eV": -10.1}, "As 4p": {"electrons_per_atom": 4.0, "centre_eV": -3.97, "lower_mark_eV": -5.5, "upper_mark_eV": -1.9}}, "states_at_the_fermi_level_per_eV_per_atom": 0.33, "mean_states_per_eV_per_atom_in_ranges_from_the_fermi_level": {"−1.5 to 0 eV": 0.76, "−0.3 to 0 eV": 0.3, "0 to 0.3 eV": 0.57, "0 to 1.5 eV": 0.7}, "shares_at_the_fermi_level_percent": {"Sc 3d": 66, "Co 3d": 17, "As 4p": 5, "the rest": 12}, "states_at_the_fermi_level_per_eV_per_atom_of_its_element": {"Sc 3d": 0.43, "Co 3d": 0.33, "As 4s": 0.003, "As 4p": 0.048}}, "ground_state": {"method": "r²SCAN", "program": "our DFT code", "energy_above_hull_meV_per_atom": 69, "magnetic_order": "none"}, "notes_on_the_results": {"notes": ["Within 1.5 eV of the Fermi level the density of states, per eV and atom and averaged over about 0.1 eV, is highest (1.65) at the lower end of that range. Within 1.5 eV of the Fermi level it is lowest (0.26) at −0.10 eV."]}, "run_times": {"this_property": ["Our DFT code, r²SCAN single point with density of states (24 atoms, 144 k-points, 833-point k-mesh for the density of states): 2.3 min on 16 vCPUs (Intel Xeon)."]}}